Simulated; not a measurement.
{"fragment": "chd", "formula": "C6H8", "abbreviations": {"chd": "1,3-cyclohexadiene, C6H8"}, "face": "Ir(111)", "about": "Part of a network of reactions for the thermal atomic layer deposition of Ir on itself. The slab was cut from the crystal at rev-vdW-DF2's lattice (a = 3.859 Å), and is 11.1 Å thick, with its lowest 67% of atoms held. In rev-vdW-DF2's tests of this slab with Cl, CO and an adatom, a finer k-mesh than the energies' moved an energy of adsorption by up to 0.02 eV (1.0%), a wider cell (where the site was the same) by 0.05 eV (2.3%), and more held layers by 0.06 eV (2.9%), where the percentages are of those energies' mean size.", "method": "Plane-wave PAW DFT. rev-vdW-DF2 made the structures and vibrations, from starts that learned potentials proposed, and r²SCAN+rVV10, optB88-vdW and RPBE are single points on those structures. optB88-vdW is close kin to rev-vdW-DF2, so their agreement shows little, and RPBE has no dispersion, so it binds large fragments too weakly. A star marks what is adsorbed. Each fragment is alone in its cell on a clean face, where a film that grows is crowded and rough. Energies are electronic, with no zero-point energy unless they say so. The slab is Ir96, with its lowest 64 atoms held, in a cell of 1.03 nm² by 27.5 Å, with a dipole correction. Its k-mesh is 2×2 shifted for structures and 3×3 shifted for energies, which are extrapolated from a Gaussian smearing of 0.2 eV. Each energy had a search for lower electronic states. rev-vdW-DF2's also tested for a magnet, and the other methods have spin only where it found one. Free molecules and solids were relaxed in rev-vdW-DF2 too, in cells and meshes of their own, and each method has one cutoff for them and the slab. Atoms count as bonded within 1.22 times the sum of their covalent radii plus 0.1 Å, and hollows of different stacking aren't told apart. Wavenumbers are with the slab held still, so by the reduced mass the stretch of a bond to one of its atoms is too low, by up to about half where that atom is much the lighter.", "search": "The learned potential PET-MAD relaxed 64 starts, which were made by docking it at random sites. It then tried 32 changes to the lowest. Another learned potential relaxed 96 more starts. DFT relaxed 3 of the proposed structures.", "known_errors": ["Against 9 binding energies of H, O and small molecules on Ru, Rh and Ir, derived from measurements, the mean absolute error was 0.33 eV (29% of the mean size) in rev-vdW-DF2, 0.49 (43%) in r²SCAN+rVV10, 0.33 (29%) in optB88-vdW and 0.29 (25%) in RPBE. In rev-vdW-DF2, all of them were too strong. RPBE's error is mostly that of NH₃ and two alkanes, which it binds too weakly or not at all. In rev-vdW-DF2, 7 differences between them of over 0.2 eV (0.61 on average) were 25% off, and 100% had the right sign. So rev-vdW-DF2 missed our pass mark (0.2 eV and 25%, with differences under 50% off and 85% right in sign). Trends between faces are barely tested. No measured case had a halogen, a precursor or a large ligand, or was on Mo or a compound.", "A random 75 early fragments were searched again, about three times as hard and from another seed. In rev-vdW-DF2 that found a state over 0.1 eV lower (3% of a mean formation energy) in 6 of them, by at most 0.8 eV. The larger ones among them had had about 50 to 65 starts on PET-MAD, where later ones have 112."], "first_starts_that_became_something_else_on_PET-MAD": {"cyclo[CCHCH2CH2CHCH]* + H*": 6, "cyclo[CCH2CH2CHCHCH]* + H*": 1}, "adsorption_energy_eV": {"reaction": "chd(g) → chd*", "rev-vdW-DF2": -2.53, "r²SCAN+rVV10": -2.96, "optB88-vdW": -2.38, "RPBE": -0.81, "range": "2.15 eV, 99% of their mean size (0.58 eV without RPBE)", "signs": "agree"}, "formation_energy_eV": {"reaction": "6 CH4(g) → chd* + 8 H2(g)", "rev-vdW-DF2": 4.02, "r²SCAN+rVV10": 4.43, "optB88-vdW": 4.12, "RPBE": 6.45, "range": "2.43 eV, 51% of their mean size (0.41 eV without RPBE)", "signs": "agree"}, "desorption": {"about": "Whole, by detailed balance with an ideal gas, assuming that every collision sticks with no barrier, on 15 sites a nm². It may react sooner. The adsorbate's atoms vibrate harmonically on a rigid slab, with imaginary modes and those under 50 cm⁻¹ raised to that, which understates the entropy of what is loosely bound.", "°C": [200, 300, 400], "rev-vdW-DF2_zero_point_change_on_adsorbing_eV": 0.0, "free_energy_of_adsorption_at_10_Pa_eV": {"rev-vdW-DF2": [-1.11, -0.81, -0.52], "r²SCAN+rVV10": [-1.54, -1.25, -0.95], "optB88-vdW": [-0.96, -0.67, -0.37], "RPBE": [0.61, 0.91, 1.2]}, "log10_rate_constant_per_s": {"rev-vdW-DF2": [-7.9, -3.2, 0.0], "r²SCAN+rVV10": [-12.5, -7.1, -3.3], "optB88-vdW": [-6.3, -1.9, 1.1], "RPBE": [10.5, 11.9, 12.9], "range": [23.0, 19.0, 16.2], "range_without_RPBE": [6.2, 5.2, 4.4]}}, "in_rev-vdW-DF2": {"bonded": "C to 1 Ir (×4)", "bonds_to_the_slab_Å": {"C1–Ir(s)": [2.17], "C3–Ir(s)": [2.25], "C5–Ir(s)": [2.19], "C13–Ir(s)": [2.15]}, "own_bonds_Å": {"C1–C3": 1.47, "C3–C5": 1.43, "C5–C7": 1.51, "C7–C10": 1.52, "C1–C13": 1.5, "C10–C13": 1.52}, "bader_charge_e": -0.07, "bader_charges_e": {"C1": -0.08, "C3": -0.08, "C5": -0.08, "C7": 0.04, "C10": 0.05, "C13": -0.09}, "work_function_eV": {"clean": 5.75, "with_it": 4.62}, "d_band_centre_of_the_bonded_atoms_when_clean_eV": -2.13, "largest_move_of_a_slab_atom_Å": 0.19, "wavenumbers_cm-1": "113 118 154 233 248 350 413 447 518 535 585 715 808 835 840 874 887 912 950 975 1031 1051 1071 1115 1132 1186 1227 1277 1304 1315 1350 1371 1399 1413 2494 2871 2938 2940 2959 2971 3000 3035", "poses_and_their_eV_above_it_on_the_structures_mesh": [["C to 1 Ir (×4)", 0.0], ["C to 1 Ir (×4)", 0.09]], "structure_Å": "C1 0.00 0.00 2.11; H2 -0.85 0.35 2.71; C3 1.21 0.84 2.19; H4 1.06 1.90 2.41; C5 2.52 0.29 2.33; H6 3.31 1.00 2.60; C7 2.73 -1.12 2.83; H8 3.36 -1.09 3.73; H9 3.36 -1.72 2.10; C10 1.42 -1.86 3.09; H11 1.08 -1.61 4.12; H12 1.58 -2.95 3.07; C13 0.29 -1.48 2.14; H14 -0.62 -2.04 2.40; Ir(s) -0.63 0.47 0.09; Ir(s) 2.16 0.51 0.18; Ir(s) 0.70 -1.91 0.08"}, "run_times": ["a search for a fragment's poses with the learned potential PET-MAD (110 atoms): 284 s on 16 vCPUs (AMD EPYC).", "relaxations with a learned potential, and not DFT (110 atoms): 14 s on one shared H100.", "rev-vdW-DF2 relaxation of a slab, 4 runs (96 to 110 atoms): 58 to 196 s each on 16 vCPUs (AMD EPYC).", "rev-vdW-DF2 single point on a slab, with a search for lower electronic states, 3 runs (96 to 110 atoms): 30 to 457 s each on 16 vCPUs (AMD EPYC).", "r²SCAN+rVV10 single point on a slab, with a search for lower electronic states, 2 runs (96 to 110 atoms): 203 to 206 s each on 16 vCPUs (AMD EPYC).", "optB88-vdW single point on a slab, with a search for lower electronic states, 2 runs (96 to 110 atoms): 52 to 70 s each on 16 vCPUs (AMD EPYC).", "RPBE single point on a slab, with a search for lower electronic states, 2 runs (96 to 110 atoms): 39 to 54 s each on 16 vCPUs (AMD EPYC).", "rev-vdW-DF2 force constants of an adsorbate by finite differences in the DFT code, 3 runs (110 atoms): 478 to 750 s each on 16 vCPUs (AMD EPYC)."]}